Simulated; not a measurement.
{"subject": "A step of wet etching: the Si–Cl bond of Si(SiH₃)₃–Cl, attacked in water by HF₂⁻, with 1 further water molecule", "context": "The cluster is a free molecule that stands for one site of silicon after a halogen's etch, with no lattice to hold it. The etchant is met in buffered and dilute HF. Clusters and etchants are crossed systematically, so this needn't be a workable etch, and one step's rate isn't a film's etch rate.", "cluster_smiles": "[SiH3][Si:1]([SiH3])([SiH3])[Cl:2]", "etchant_smiles": "[F-:3].F", "numbered_atoms": "1 is the centre, 2 leaves it, and 3 or an atom like it attacks. Protons on N, O, S and halogens are free to move, so the names are of the starting forms.", "total_charge": -1, "method": {"search": "A learned potential (OrbMol-v2), with a correction for the solvent that we fitted to DFT, searched at random for the complexes, intermediates and saddles, with protons passing directly or by way of the other molecules. It kept only paths on which the named etchant breaks the named bond, though a water may bind the centre too, and which leave the cluster's other bonds whole. So an attack by another of the molecules, on another bond or on a capping group may be faster. Most of that search ran on a quicker network that we taught to copy the potential, which then refined the lowest. All structures are closed shells, so no path by way of radicals, or of the solid's own electrons and holes, was searched.", "structures_and_vibrations": "B3LYP-D4 in PySCF, in a C-PCM continuum of water with SMD's radii (but at least 2 Å for metals), then converged the lowest candidates, followed each saddle downhill to both its ends by relaxations in short steps, and gave the vibrations, by differences of its forces. Its basis is def2-SVP on H to F, and def2-TZVP on heavier atoms without the main groups' f functions, with diffuse functions on N, chalcogens and halogens. Every structure, vibration and energy here is from DFT or beyond. ", "energies": "Final energies are single points by PySCF, in the def2-TZVPD basis with density fitting, in SMD's continuum of water at 25 °C, with SMD18's radii for Br and I and at least 2 Å for each metal. Elements past Kr have def2's scalar-relativistic core potentials, and there is no other relativity, no spin–orbit coupling and no counterpoise correction. The second continuum is C-PCM, with 1.2 times the van der Waals radii (1.32 Å for H, and at least 2.4 Å for metals) and no surface tensions. The values in a vacuum are on the same structures. There most ions with two or more negative charges don't bind their last electrons, which only the basis holds in. CCSD(T) is a composite estimate of its basis limit in a vacuum, with ωB97M-V's solvation energy added: Hartree–Fock in quadruple zeta, MP2's correlation extrapolated from triple and quadruple zeta (both by PySCF), and Psi4's DLPNO-CCSD(T) less its local MP2 in triple zeta, with its normal cut-offs, but for a tight one on pairs and looser ones on triples. The bases are jun-cc-pV(n+d)Z for H, B to F and Al to Cl, cc-pwCVnZ for the d block, and aug-cc-pwCVnZ less its highest diffuse shell for the heavier p block, with core potentials from Cu on. The d block's outer cores and the heavier p block's d shells are correlated, and other cores are frozen. On 14 small reactions of ours, the local approximation was 0.014 eV (0.6% of their mean size) from canonical CCSD(T) on average, and at most 0.04 eV (3%), and bound every complex a little too weakly.", "charges_and_bond_orders": "Charges, Wiberg's bond orders (both in intrinsic atomic orbitals) and frontier levels are ωB97M-V's in SMD. Atoms are numbered by their lines in that point's own structure, and angles are in degrees.", "free_energies": "A free energy adds to each method's energy the zero-point and thermal terms of a rigid rotor and harmonic oscillator, with Grimme's free-rotor entropy for soft modes, at 1 mol/L. Each state is the lowest arrangement that was found for it, with no symmetry number or entropy of conformers, so values are for one bond. Changes of conformer and of hydrogen bonds, the moves of protons away from an intermediate's centre or within the reactants' and products' complexes, and a metal's uptake of water are all taken to be fast.", "barriers_and_rates": "The barrier is the largest rise in free energy along the path, from the separate reactants, their complex, or any intermediate that is reached before that rise's top. B3LYP-D4, with estimated thermal terms, judges which minima off the path are so reached. But where such a minimum seemed deep enough to raise the barrier, and its way in lay within about 30 kJ/mol of that top, ωB97M-V at 25 °C settles it for all methods. Every method's barrier is along the path that is lowest by ωB97M-V, which needn't be its own lowest. Rates are Eyring's, with no tunnelling or recrossing. The continuum is that of pure water at 25 °C at every temperature, which is a rough stand-in for a hot or concentrated bath, and its own entropy is counted in the energy. Bringing molecules together costs a gas's entropy here, so a barrier from the separate reactants probably grows too fast with temperature, by roughly 15 kJ/mol in 100 K, and these rates give no reliable activation energy."}, "known_errors": "These calculations missed their check against measurements, in every method. On 31 measured rates of molecules in water, ωB97M-V's barriers are 13 kJ/mol (17%) off on average, which is over a hundredfold in rate. It orders 49 of 53 clearly different pairs of molecules' rates rightly, but its differences are about as far off as the measured ones are large. Against 19 etch rates of Si, Ge and their compounds, each taken as one site's barrier, it's 27 kJ/mol (30%) off, and orders only 16 of 21 clear pairs rightly, so it doesn't predict selectivities. Its 22 activation energies are 30 kJ/mol (51%) too low on average. No molecule tested an oxidation, fluoride's attack on Si, or any bond of Si or Ge but Si–O, and nothing tested HfO₂, ZrO₂, a low-k film or any III–V compound but AlN. The continuum alone hydrates a small ion too weakly, so with few waters the separate reactants lie too high, by tens of kJ/mol where there are none, and the levels above them are too low. The barrier can still be much higher, with so little water to carry a proton or hydrate the group that leaves. In our own tests, three new searches in place of the one, with an earlier and less thorough way of following them up, moved 102 barriers by 4 kJ/mol (6%) on average, 13 of them by over 10, and by at most 26. Converging and vibrating the structures again in a triple-zeta basis on every atom moved 21 smaller cases' barriers by 1.2 kJ/mol (1.4%) on average, and by at most 4. The forces leave out the grid's response. Adding it, on a finer grid, moved 34 structures' free energies by 0.3 kJ/mol on average (0.4% of a typical barrier), and by at most 3.", "separate_reactants": {"about": "The zero of every level is the cluster alone at 1 mol/L, and the etchant together with its waters at 1 mol/L, each in the continuum.", "cluster": {"centre": "Si2", "centre's_charge": 0.22, "centre's_neighbours": [{"atoms": "Si2–Cl5", "group": "Cl, which leaves", "length_ang": 2.128, "bond_order": 0.82, "charge": -0.38, "hydrogen_bonds_accepted": 0}, {"atoms": "Si2–Si1", "group": "SiH₃", "length_ang": 2.348, "bond_order": 0.97, "charge": 0.42, "angle_from_the_leaving_atom": 107}, {"atoms": "Si2–Si3", "group": "SiH₃", "length_ang": 2.348, "bond_order": 0.97, "charge": 0.41, "angle_from_the_leaving_atom": 106}, {"atoms": "Si2–Si4", "group": "SiH₃", "length_ang": 2.348, "bond_order": 0.97, "charge": 0.42, "angle_from_the_leaving_atom": 107}], "highest_filled_eV": -9.617, "lowest_empty_eV": 0.582}, "etchant_with_its_waters": {"molecules": "HF₂⁻ + H₂O", "highest_filled_eV": -11.22, "imaginary_modes_counted_as_real_per_cm": ["16i"]}}, "mechanism": "associative: the centre takes a new group, and the bond breaks afterwards", "lowest_path_found": [{"point": "the reactants' complex", "molecules": "Si₄H₉Cl + HF₂⁻ + H₂O", "free_energy_at_25_C_kJ_per_mol": {"ωB97M-V": 13.2, "PBE0-D3(BJ)": 23.8, "r²SCAN-D4": 17.0, "LC-ωPBE-D3(BJ)": 22.3, "CCSD(T)": 21.7, "ωB97M-V in C-PCM": 16.3}, "energy_without_thermal_terms_by_ωB97M-V_kJ_per_mol": -37.9, "centre": "Si2", "centre's_charge": 0.27, "centre's_neighbours": [{"atoms": "Si2–Cl5", "group": "Cl, which leaves", "length_ang": 2.193, "bond_order": 0.71, "charge": -0.46, "hydrogen_bonds_accepted": 0}, {"atoms": "Si2–Si1", "group": "SiH₃", "length_ang": 2.341, "bond_order": 0.97, "charge": 0.43, "angle_from_the_leaving_atom": 103}, {"atoms": "Si2–Si3", "group": "SiH₃", "length_ang": 2.341, "bond_order": 0.97, "charge": 0.43, "angle_from_the_leaving_atom": 103}, {"atoms": "Si2–Si4", "group": "SiH₃", "length_ang": 2.341, "bond_order": 0.97, "charge": 0.43, "angle_from_the_leaving_atom": 103}]}, {"point": "saddle 1", "what": "Between the two ends of its descents, Si2–F6 forms.", "unstable_mode_per_cm": "38i", "that_mode_mostly_changes": ["Si2–F6"], "free_energy_at_25_C_kJ_per_mol": {"ωB97M-V": 15.2, "PBE0-D3(BJ)": 27.2, "r²SCAN-D4": 20.7, "LC-ωPBE-D3(BJ)": 26.0, "CCSD(T)": 22.7, "ωB97M-V in C-PCM": 17.1}, "energy_without_thermal_terms_by_ωB97M-V_kJ_per_mol": -42.2, "centre": "Si2", "centre's_charge": 0.28, "centre's_neighbours": [{"atoms": "Si2–Cl5", "group": "Cl, which leaves", "length_ang": 2.234, "bond_order": 0.65, "charge": -0.5, "hydrogen_bonds_accepted": 0}, {"atoms": "Si2–Si1", "group": "SiH₃", "length_ang": 2.339, "bond_order": 0.97, "charge": 0.43, "angle_from_the_leaving_atom": 100}, {"atoms": "Si2–Si3", "group": "SiH₃", "length_ang": 2.34, "bond_order": 0.97, "charge": 0.42, "angle_from_the_leaving_atom": 101}, {"atoms": "Si2–Si4", "group": "SiH₃", "length_ang": 2.343, "bond_order": 0.97, "charge": 0.42, "angle_from_the_leaving_atom": 97}, {"atoms": "Si2–F6", "group": "F", "length_ang": 2.275, "bond_order": 0.15, "charge": -0.62, "hydrogen_bonds_accepted": 2, "angle_from_the_leaving_atom": 178}]}, {"point": "intermediate 1", "what": "an adduct", "molecules": "Si₄H₉ClF⁻ + HF + H₂O", "free_energy_at_25_C_kJ_per_mol": {"ωB97M-V": -13.6, "PBE0-D3(BJ)": 0.3, "r²SCAN-D4": -6.5, "LC-ωPBE-D3(BJ)": 2.0, "CCSD(T)": -7.3, "ωB97M-V in C-PCM": -21.0}, "energy_without_thermal_terms_by_ωB97M-V_kJ_per_mol": -78.0, "centre": "Si2", "centre's_charge": 0.47, "centre's_neighbours": [{"atoms": "Si2–Cl5", "group": "Cl, which leaves", "length_ang": 2.718, "bond_order": 0.25, "charge": -0.71, "hydrogen_bonds_accepted": 0}, {"atoms": "Si2–Si1", "group": "SiH₃", "length_ang": 2.339, "bond_order": 0.97, "charge": 0.39, "angle_from_the_leaving_atom": 80}, {"atoms": "Si2–Si3", "group": "SiH₃", "length_ang": 2.339, "bond_order": 0.97, "charge": 0.39, "angle_from_the_leaving_atom": 80}, {"atoms": "Si2–Si4", "group": "SiH₃", "length_ang": 2.338, "bond_order": 0.97, "charge": 0.4, "angle_from_the_leaving_atom": 79}, {"atoms": "Si2–F6", "group": "F", "length_ang": 1.732, "bond_order": 0.46, "charge": -0.61, "hydrogen_bonds_accepted": 1, "angle_from_the_leaving_atom": 180}]}, {"point": "held point 1", "what": "No clearly lower saddle was found for this part, in which Si2–Cl5 breaks. So B3LYP-D4 held that bond at a series of lengths, and relaxed each structure from its neighbour, starting from an arrangement that the learned potential had searched for. All of that scan lies under a minimum with the bond whole, in another arrangement, so this is that minimum, with the bond held. Any barrier between the two arrangements isn't counted.", "scan's_lengths_ang": [2.73, 2.73, 2.88], "scan's_B3LYP-D4_energies_above_a_minimum_with_the_bond_whole_kJ_per_mol": [-3.7, -3.7, -5.6], "free_energy_at_25_C_kJ_per_mol": {"ωB97M-V": -13.1, "PBE0-D3(BJ)": 0.8, "r²SCAN-D4": -5.9, "LC-ωPBE-D3(BJ)": 2.5, "CCSD(T)": -6.8, "ωB97M-V in C-PCM": -20.5}, "energy_without_thermal_terms_by_ωB97M-V_kJ_per_mol": -78.0, "centre": "Si2", "centre's_charge": 0.47, "centre's_neighbours": [{"atoms": "Si2–Cl5", "group": "Cl, which leaves", "length_ang": 2.718, "bond_order": 0.25, "charge": -0.71, "hydrogen_bonds_accepted": 0}, {"atoms": "Si2–Si1", "group": "SiH₃", "length_ang": 2.339, "bond_order": 0.97, "charge": 0.39, "angle_from_the_leaving_atom": 80}, {"atoms": "Si2–Si3", "group": "SiH₃", "length_ang": 2.339, "bond_order": 0.97, "charge": 0.39, "angle_from_the_leaving_atom": 80}, {"atoms": "Si2–Si4", "group": "SiH₃", "length_ang": 2.338, "bond_order": 0.97, "charge": 0.4, "angle_from_the_leaving_atom": 79}, {"atoms": "Si2–F6", "group": "F", "length_ang": 1.732, "bond_order": 0.46, "charge": -0.61, "hydrogen_bonds_accepted": 1, "angle_from_the_leaving_atom": 180}]}, {"point": "the products' complex", "molecules": "Si₄H₉F + Cl⁻ + HF + H₂O", "free_energy_at_25_C_kJ_per_mol": {"ωB97M-V": -22.8, "PBE0-D3(BJ)": -11.1, "r²SCAN-D4": -16.5, "LC-ωPBE-D3(BJ)": -9.0, "CCSD(T)": -17.2, "ωB97M-V in C-PCM": -28.7}, "energy_without_thermal_terms_by_ωB97M-V_kJ_per_mol": -85.3, "centre": "Si2", "centre's_charge": 0.51, "centre's_neighbours": [{"atoms": "Si2–Cl5", "group": "Cl, which leaves", "length_ang": 2.921, "bond_order": 0.16, "charge": -0.69, "hydrogen_bonds_accepted": 1}, {"atoms": "Si2–Si1", "group": "SiH₃", "length_ang": 2.345, "bond_order": 0.97, "charge": 0.39}, {"atoms": "Si2–Si3", "group": "SiH₃", "length_ang": 2.346, "bond_order": 0.97, "charge": 0.39}, {"atoms": "Si2–Si4", "group": "SiH₃", "length_ang": 2.346, "bond_order": 0.97, "charge": 0.39}, {"atoms": "Si2–F6", "group": "F", "length_ang": 1.687, "bond_order": 0.52, "charge": -0.63, "hydrogen_bonds_accepted": 0}]}], "barrier": {"at_25_C_kJ_per_mol": {"ωB97M-V": 15.2, "PBE0-D3(BJ)": 27.2, "r²SCAN-D4": 20.7, "LC-ωPBE-D3(BJ)": 26.0, "CCSD(T)": 22.7, "ωB97M-V in C-PCM": 17.1}, "range_over_the_methods_kJ_per_mol": 12.0, "that_range_as_percent_of_ωB97M-V's_barrier": 79, "by_ωB97M-V_it_runs": "from the separate reactants to saddle 1", "its_parts_by_ωB97M-V_kJ_per_mol": {"energy_in_a_vacuum": -123.4, "the_continuum": 81.2, "zero_point_energy": 8.4, "thermal_enthalpy": 1.6, "minus_T_times_entropy": 47.3}, "the_same_rise_by_the_structures'_B3LYP-D4_kJ_per_mol": 30.9}, "rates": [{"celsius": 25, "barrier_by_ωB97M-V_kJ_per_mol": 15.2, "log10_of_the_rate_per_second_with_1_mol_per_L_of_etchant": {"ωB97M-V": 10.1, "PBE0-D3(BJ)": 8.0, "r²SCAN-D4": 9.2, "LC-ωPBE-D3(BJ)": 8.2, "CCSD(T)": 8.8, "ωB97M-V in C-PCM": 9.8}, "log10_of_the_dilute_rate_constant_from_the_separate_reactants_by_ωB97M-V_L_per_mol_s": "so high that the reactants' meeting would limit it"}, {"celsius": 80, "barrier_by_ωB97M-V_kJ_per_mol": 24.2, "log10_of_the_rate_per_second_with_1_mol_per_L_of_etchant": {"ωB97M-V": 9.3, "PBE0-D3(BJ)": 7.5, "r²SCAN-D4": 8.5, "LC-ωPBE-D3(BJ)": 7.7, "CCSD(T)": 8.2, "ωB97M-V in C-PCM": 9.0}}], "net_reaction": {"about": "That bond's reaction with the neutral reagent, between separate molecules in the continuum with no explicit water, each at 1 mol/L but for water, which is pure. Against eight measured equilibria, ωB97M-V's net reactions are 28 kJ/mol (109%) too favourable for the four in which HF replaces a borate's OH, and 6 (47%) off on average for the rest. Against the NBS tables (Wagman et al., J. Phys. Chem. Ref. Data 11, Suppl. 2, 1982), ωB97M-V in SMD hydrates a lone HF 14 kJ/mol (43%) too weakly, and a water 4 kJ/mol (16%) too strongly, which by itself makes the side with HF too high.", "smiles": "F + [SiH3][Si]([SiH3])([SiH3])Cl >> Cl + F[Si]([SiH3])([SiH3])[SiH3]", "free_energy_at_25_C_kJ_per_mol": {"ωB97M-V": -9.4, "PBE0-D3(BJ)": -1.6, "r²SCAN-D4": -11.5, "LC-ωPBE-D3(BJ)": -6.6, "CCSD(T)": -6.7, "ωB97M-V in C-PCM": -12.8}, "energy_without_thermal_terms_by_ωB97M-V_kJ_per_mol": -3.2}, "starts_in_the_search": 11299, "series": ["Si–Cl, with H or SiH₃ on the centre, in which what changes is the number of SiH₃ groups on the centre", "Si(SiH₃)₃–Cl with each etchant"], "structures_ang": {"the separate cluster": ["Si 0.657 1.879 1.065", "Si -0.379 0.236 -0.254", "Si 1.070 -0.647 -1.876", "Si -1.388 -1.443 1.040", "Cl -1.948 1.209 -1.313", "H -0.328 2.460 2.014", "H 1.196 2.957 0.197", "H 1.770 1.257 1.828", "H 1.616 0.451 -2.715", "H 2.188 -1.349 -1.195", "H 0.336 -1.608 -2.739", "H -2.103 -2.399 0.157", "H -0.334 -2.166 1.799", "H -2.352 -0.836 1.992"], "the reactants' complex": ["Si -0.236 -3.006 0.361", "Si 0.824 -0.936 0.629", "Si 1.719 -0.028 -1.334", "Si -0.318 0.581 1.996", "Cl 2.605 -1.431 1.809", "F -1.146 -0.432 -0.662", "F -2.018 1.438 -1.667", "O -0.802 3.791 -1.022", "H -1.594 -2.982 0.963", "H 0.537 -4.093 1.023", "H -0.361 -3.350 -1.080", "H 3.207 -0.019 -1.297", "H 1.294 -0.824 -2.516", "H 1.257 1.373 -1.518", "H -1.674 0.069 2.328", "H -0.465 1.890 1.308", "H 0.410 0.816 3.273", "H -1.605 0.570 -1.197", "H -1.231 2.936 -1.244", "H -0.404 3.637 -0.152"], "saddle 1": ["Si 0.377 1.299 1.741", "Si 0.943 -0.495 0.352", "Si 2.084 -0.016 -1.634", "Si -0.481 -2.356 0.317", "Cl 2.575 -1.425 1.562", "F -0.719 0.527 -0.817", "F -0.790 2.581 -2.003", "O -3.206 0.259 0.177", "H 0.556 2.588 1.021", "H 1.215 1.340 2.970", "H -1.046 1.195 2.162", "H 3.462 -0.576 -1.628", "H 1.357 -0.587 -2.799", "H 2.186 1.455 -1.826", "H -1.438 -2.335 -0.817", "H -1.257 -2.422 1.586", "H 0.331 -3.599 0.219", "H -0.745 1.719 -1.501", "H -2.299 0.358 -0.194", "H -3.105 0.489 1.113"], "intermediate 1": ["Si -1.735 -1.189 0.197", "Si 0.074 -0.034 -0.733", "Si 2.162 -0.392 0.260", "Si 0.047 0.285 -3.050", "Cl 0.602 -2.556 -1.598", "F -0.262 1.577 -0.194", "F 0.059 -0.147 3.472", "O -0.489 2.035 2.464", "H -2.611 -0.259 0.973", "H -2.583 -1.805 -0.857", "H -1.290 -2.253 1.132", "H 2.145 -1.558 1.179", "H 3.217 -0.608 -0.764", "H 2.573 0.798 1.065", "H -1.008 -0.532 -3.702", "H -0.240 1.714 -3.382", "H 1.359 -0.047 -3.663", "H -0.175 0.725 3.060", "H -0.439 1.956 1.485", "H -1.407 2.287 2.655"], "held point 1": ["Si -1.735 -1.189 0.197", "Si 0.074 -0.034 -0.733", "Si 2.162 -0.392 0.260", "Si 0.047 0.285 -3.050", "Cl 0.602 -2.556 -1.598", "F -0.262 1.577 -0.194", "F 0.059 -0.147 3.472", "O -0.489 2.035 2.464", "H -2.611 -0.259 0.973", "H -2.583 -1.805 -0.857", "H -1.290 -2.253 1.132", "H 2.145 -1.558 1.179", "H 3.217 -0.608 -0.764", "H 2.573 0.798 1.065", "H -1.008 -0.532 -3.702", "H -0.240 1.714 -3.382", "H 1.359 -0.047 -3.663", "H -0.175 0.725 3.060", "H -0.439 1.956 1.485", "H -1.407 2.287 2.655"], "the products' complex": ["Si 0.659 0.237 -1.920", "Si 1.535 -0.239 0.202", "Si 2.357 1.619 1.374", "Si 0.258 -1.726 1.491", "Cl -0.870 1.305 0.804", "F 2.930 -1.123 -0.143", "F -3.832 0.399 -2.577", "O -3.224 -0.327 -0.313", "H 0.586 1.697 -2.181", "H -0.686 -0.360 -2.115", "H 1.551 -0.351 -2.965", "H 2.063 2.895 0.673", "H 3.842 1.514 1.492", "H 1.814 1.691 2.755", "H 1.005 -3.010 1.654", "H -1.035 -2.059 0.841", "H -0.008 -1.200 2.854", "H -3.567 0.098 -1.664", "H -2.925 -1.251 -0.307", "H -2.454 0.191 0.045"]}, "run_times": ["search by a learned potential (OrbMol-v2) plus a model of solvation, 5 runs (6 to 20 atoms): 19 to 1,291 s each on 16 vCPUs (AMD EPYC, Intel Xeon).", "convergence of saddles, with the descents to their ends, by B3LYP-D4 in C-PCM water, in PySCF, 2 runs (20 atoms): 413 to 775 s each on 8 vCPUs (AMD EPYC, Intel Xeon).", "relaxation of the lowest candidates by B3LYP-D4 in C-PCM water, in PySCF, 4 runs (20 atoms): 123 to 360 s each on 8 vCPUs (AMD EPYC).", "vibrations by B3LYP-D4 in C-PCM water, in PySCF, 7 runs (14 to 20 atoms): 146 to 444 s each on 16 vCPUs (AMD EPYC, Intel Xeon).", "def2-TZVPD single points in PySCF, in four functionals in SMD water, and in ωB97M-V also in C-PCM and a vacuum, 11 runs (2 to 20 atoms): 9 to 515 s each on 4 vCPUs (AMD EPYC, Intel Xeon).", "relaxed scan of a bond by B3LYP-D4 in C-PCM water, in PySCF (20 atoms): 90 s on 8 vCPUs (AMD EPYC).", "relaxation of the lowest candidates by B3LYP-D4 in C-PCM water, in PySCF, 7 runs (2 to 14 atoms): 12 to 71 s each on 4 vCPUs (AMD EPYC).", "search by a learned potential (OrbMol-v2) plus a model of solvation, 3 runs (2 to 6 atoms): 9 to 308 s each on 4 vCPUs (AMD EPYC).", "vibrations by B3LYP-D4 in C-PCM water, in PySCF, 5 runs (2 to 6 atoms): 7 to 24 s each on 4 vCPUs (AMD EPYC)."]}